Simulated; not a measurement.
{"formula": "Ti6Co2N", "space_group": "P2_1/c", "property": "orbital make-up of the electronic states", "method": {"name": "r²SCAN, with Löwdin's projections of the states", "program": "our DFT code", "known_error": "In our tests on 61 crystals, our DFT code and VASP agreed within 0.05 eV on a centre and 1 point on a share nine times in ten, but another choice of orbitals often changes a share by 10 to 60% of itself, and typically moves a centre by 0.1 eV, or by 0.3 for an early metal's d and 0.7 for a metal's p."}, "notes": ["Our DFT code projects the states on free atoms' orbitals, made orthogonal by Löwdin's method, and our own script averages over energy, so counts and shares are approximate.", "A shell's centre is the mean energy of the middle 80% of its filled states, over all its element's atoms, and its marks are the means around their 10% and 90% points. Its count includes its share of the bonds, so a formally empty shell has one too.", "What a shell has below the lowest energy that is counted, as in the 2s bands of N, O and F, is left out, so its count can be short.", "Energies are from the Fermi level, and states are counted down to −12 eV. A shell may have gaps between its marks, so its centre is a mean and needn't be a level. Weight in a distant band can pull a mark far out, and the centre too.", "Densities of states are of both spins, and are converged to about 5%, except beside narrow peaks and in dips. Those at the Fermi level are averaged over about 0.1 eV, so beside a steep edge they take in its tail.", "The rest of the states lies in shells that aren't named, such as most elements' outer s, or in no orbital, as between the atoms. Most metals' empty p shells aren't projected on, so their neighbours' counts and shares take in part of that weight."], "structure": {"cell": {"a": 5.452, "b": 5.729, "c": 9.719, "beta": 123.09}, "sites": [["Ti", "4e", 0.1256, 0.0271, 0.2436], ["Ti", "4e", 0.2526, 0.6978, 0.0574], ["Ti", "4e", 0.3602, 0.1948, 0.0582], ["Co", "4e", 0.2937, 0.069, 0.7558], ["N", "2a", 0, 0, 0]], "relaxed_in": "r²SCAN", "starting_structure": "a calculated one from the Alexandria database"}, "values": {"filled_shells": {"Ti 3d": {"electrons_per_atom": 2.8, "centre_eV": -1.86, "lower_mark_eV": -4.4, "upper_mark_eV": -0.4}, "Co 3d": {"electrons_per_atom": 7.9, "centre_eV": -2.25, "lower_mark_eV": -3.0, "upper_mark_eV": -1.1}, "N 2p": {"electrons_per_atom": 4.2, "centre_eV": -5.51, "lower_mark_eV": -6.1, "upper_mark_eV": -3.2}}, "states_at_the_fermi_level_per_eV_per_atom": 0.74, "mean_states_per_eV_per_atom_in_ranges_from_the_fermi_level": {"−1.5 to 0 eV": 0.84, "−0.3 to 0 eV": 0.7, "0 to 0.3 eV": 0.89, "0 to 1.5 eV": 1.17}, "shares_at_the_fermi_level_percent": {"Ti 3d": 71, "Co 3d": 16, "N 2p": 1, "the rest": 12}, "states_at_the_fermi_level_per_eV_per_atom_of_its_element": {"Ti 3d": 0.79, "Co 3d": 0.53, "N 2p": 0.044}}, "ground_state": {"method": "r²SCAN", "program": "our DFT code", "energy_above_hull_meV_per_atom": 99, "magnetic_order": "none"}, "notes_on_the_results": {"notes": ["Within 1.5 eV of the Fermi level the density of states, per eV and atom and averaged over about 0.1 eV, is highest (1.35) at +1.30 eV. Within 1.5 eV of the Fermi level it is lowest (0.65) at −0.10 eV."]}, "run_times": {"this_property": ["Our DFT code, r²SCAN single point with density of states (18 atoms, 210 k-points, 1,152-point k-mesh for the density of states): 3.0 min on 16 vCPUs (Intel Xeon)."]}}